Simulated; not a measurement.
{"formula": "CoPt3", "space_group": "Pm-3m", "property": "the elastic constants, and the bulk, shear and Young's moduli", "method": {"name": "small strains, starting from the crystal as relaxed in revPBE+D3", "program": "our DFT code", "run_in": "revPBE+D3", "as_run": ["Our DFT code strained the relaxed crystal, in revPBE+D3."], "in_general": "The cell is strained slightly along each independent direction, its atoms are relaxed, and the elastic constants are read from the stresses, in the ground state's own method and magnetic order. The moduli are Hill's means for a dense polycrystal at 0 K. They say how a perfect crystal gives at first, and nothing of when it yields or breaks. Our DFT code, VASP or ABINIT gives the forces and stresses, and our own scripts fit the constants to them. Outside our DFT code they also relax the atoms, and they correct VASP's stress for its cutoff."}, "notes": ["Our DFT code strained the relaxed crystal, in revPBE+D3."], "values": {"bulk_modulus_in_GPa": 266, "shear_modulus_in_GPa": 113, "Young's_modulus_in_GPa": 297}, "structure": {"cell": {"a": 3.826}, "sites": [["Co", "1a", 0, 0, 0], ["Pt", "3c", 0, 0.5, 0.5]], "relaxed_in": "revPBE+D3", "starting_structure": "a measured one from the Crystallography Open Database"}, "notes_on_the_results": {"notes": ["Elastic constants in GPa (atoms relaxed under strains of about 2%, averaged over magnetic domains): C₁₁ = 374, C₁₂ = 211, C₄₄ = 141.", "A polycrystal, by Hill's mean: bulk modulus 266 GPa, shear modulus 113 GPa, Young's modulus 297 GPa, Poisson's ratio 0.31."]}, "run_times": {"this_calculation": ["Our DFT code, revPBE+D3 relaxation in a fixed cell for the elastic constants, 5 runs (8 atoms, 2,916 k-points, spin-polarised, 1 step): 27 s to 1.8 min each on 16 vCPUs, summing to 5.2 min."]}}